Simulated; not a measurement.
{"formula": "LiGaS2", "space_group": "Pna2_1", "property": "relaxed structure and ground state", "method": {"name": "HSEsol", "program": "dft", "in_general": "The crystal is relaxed with density functional theory in a plane-wave PAW code, using HSEsol, a hybrid of PBEsol with a quarter of exact exchange at short range, with spin. DFT starts from a learned potential's guess (PET-MAD or PET-OMat) where that lies near the starting structure, and from the starting structure too where the guess goes far. A few collinear magnetic orders are tried wherever a moment survives, and the relaxation keeps the starting symmetry unless such an order lowers it. All this is at 0 K, for perfectly ordered crystals, without zero-point energy, spin–orbit coupling, a Hubbard U or long-range dispersion forces. Here r²SCAN relaxes each crystal first and searches its magnetic orders. HSEsol then relaxes it again on a coarser k-mesh, and its energy is corrected to the usual mesh by the change that r²SCAN shows between the two. In HSE06, where we tested it, that leaves an error of about 2 meV per atom in an insulator, and up to 20 in a metal. Where both functionals give a crystal no moments and a gap of over 0.15 eV, and r²SCAN shows that the coarser mesh displaces its structure, that is corrected in the same way.", "caveats": ["HSEsol keeps HSE06's screening length, which HSE06's authors chose partly by its agreement with 13 solids' measured band gaps, and this crystal may have been among them."]}, "values": {"volume_Å3_per_atom": 19.64, "density_g_per_cm3": 2.98, "formation_energy_eV_per_atom": -1.166, "band_gap_eV": 4.26, "least_direct_gap_eV": 4.26, "magnetic_order": "none"}, "structure": {"cell": {"a": 6.498, "b": 7.83, "c": 6.176}, "sites": [["Li", "4a", 0.0853, 0.1218, 0], ["Ga", "4a", 0.0731, 0.6261, 0.0052], ["S", "4a", 0.0662, 0.6167, 0.3729], ["S", "4a", 0.0949, 0.1366, 0.3904]], "relaxed_in": "HSEsol", "starting_structure": "a measured one from the Crystallography Open Database", "before_relaxation": {"space_group": "Pna2_1", "cell": {"a": 6.513, "b": 7.863, "c": 6.218}, "sites": [["Li", "4a", 0.083, 0.123, 0], ["Ga", "4a", 0.0735, 0.626, 0.0068], ["S", "4a", 0.0662, 0.6164, 0.3734], ["S", "4a", 0.0944, 0.1367, 0.392]]}}, "measured": ["Measured at an unlisted temperature: a = 6.513 Å, b = 7.863 Å and c = 6.218 Å (Isaenko et al., Crystal Research and Technology 38, 379, 2003; COD 1531588). The relaxed volume is 1.3% smaller. In the measured cell, the relaxed fractional coordinates put every atom within 0.02 Å of its measured place."], "notes_on_the_results": {"notes": ["Relaxed LiGaS₂: space group Pna2_1, 16 atoms in the primitive cell, 19.64 Å³ per atom, 2.98 g/cm³", "Neighbours: Li has 4 S (2 at 2.40, 1 at 2.41 and 1 at 2.43 Å) [LiS₄ tetrahedron, angles 107 to 115°]. Ga has 4 S (1 at 2.26 and 3 at 2.27 Å) [GaS₄ tetrahedron]. S1 has 2 Ga at 2.26 and 2.27 Å and 2 Li at 2.40 Å. S2 has 2 Ga at 2.27 Å and 2 Li at 2.41 and 2.43 Å. The shortest Li–Ga distance is 3.72 Å, Ga–Ga 3.78 Å and Li–Li 3.80 Å.", "Formation energy: −1.166 eV per atom, from bcc Li (space group Im-3m), α-Ga (space group Cmce) and orthorhombic S₈ (space group Fddd).", "Magnetism: no moments.", "r²SCAN had relaxed the crystal to 20.06 Å³ per atom.", "Band gap (HSEsol): 4.26 eV, direct, at Γ. On this structure r²SCAN's gap is 3.79 eV, and direct."]}, "run_times": {"this_calculation": ["r²SCAN single point, 4 runs (16 atoms): from 5 s (12 k-points) to 23 s (120 k-points) on 4 vCPUs (AMD EPYC), summing to 64 s.", "r²SCAN relaxation (16 atoms, 36 k-points, 5 steps): 22 s on 4 vCPUs (AMD EPYC).", "HSEsol relaxation (16 atoms, 12 k-points, 4 steps): 2.1 min on 16 vCPUs (Intel Xeon).", "r²SCAN single point with band energies (16 atoms, 36 k-points, bands at 55 k-points): 8 s on 16 vCPUs (AMD EPYC).", "r²SCAN single point with band energies (16 atoms, 36 k-points, bands at 26 k-points): 10 s on 4 vCPUs (AMD EPYC).", "HSEsol single point with band energies (16 atoms, 3×3×3 k-mesh, bands at 3 k-points): 53 s on 16 vCPUs (Intel Xeon).", "Together these used 56 vCPU-minutes."]}}